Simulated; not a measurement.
{"title": "Selective deposition: H₂ [hydrogen] on what MoOF₄ [tetrafluorooxomolybdenum] leaves on amorphous WO₃ with 4.1 OH per nm² (a model of tungsten's native oxide)", "notation": "A star marks what is bound to the surface. Where an atom is called the face's, it may be the fragment's.", "series": [{"series": "Selective deposition: H₂ [hydrogen] on what MoOF₄ [tetrafluorooxomolybdenum] leaves on each surface", "what_changes": "the surface"}, {"series": "Selective deposition: H₂ [hydrogen] on what each precursor leaves on amorphous WO₃ with 4.1 OH per nm² (a model of tungsten's native oxide)", "what_changes": "the precursor"}, {"series": "Selective deposition: each co-reactant on what MoOF₄ [tetrafluorooxomolybdenum] leaves on amorphous WO₃ with 4.1 OH per nm² (a model of tungsten's native oxide)", "what_changes": "the co-reactant"}], "method": {"slab": "The slab is a free film of fixed area, which a learned potential quenched from the melt, gave three split water molecules on top, and annealed. r²SCAN+rVV10 then relaxed it, and found no lower form in three anneals of 2 ps from 700 K. Its lower part is held, and its back is bare. It carries the product of the fastest first reaction that was found, O–H* + MoOF₄ → O–MoOF₃* + HF. For this record DFT relaxed all but the 41 held atoms of the slab's 109 (MoW₂₄H₅O₇₆F₃), in a periodic cell of 13.00 by 13.00 Å at 120° (1.46 nm²) that is 27.5 Å high.", "dft": "Plane-wave PAW DFT, with a cutoff of 570 eV (around which the plane waves fade out), the Γ point alone, Gaussian smearing of 0.01 eV and a dipole correction. Each gas is one molecule in a box, at the same cutoff. Structures were converged on r²SCAN+rVV10's own forces, to 0.03 eV/Å unless a doubt says otherwise, by our optimiser, in which a learned potential only chooses the next point. Each energy is then a single point with a search for lower electronic states, magnetic ones included. The values in HSE06-D3(BJ), optB88-vdW, rev-vdW-DF2 and ωB97M-V are such single points on r²SCAN+rVV10's structures, and not those methods' own minima or saddles.", "search_for_poses": "The bound state is the lowest unreacted one that the searches for reactions met, so only places near the reacting sites were tried.", "search_for_reactions": "The sorts of reaction were chosen by rule, from the molecule's groups and the face's sites. Each was searched with the potential PET-MAD (PET-MAD-S 1.6, learned from r²SCAN without spin), with D3(BJ) added, from many docked starts at a few sites of each kind, by climbing from half-made bonds and by driving them. A second search with a learned potential proposed further paths. DFT followed the likeliest paths of the likeliest sorts, going by their tops and by how firmly their products are held. A product is its own path's, where one was joined, and a lower one may lie at another site. A saddle has a negative curvature in DFT, and was followed down on both sides. No barrier was searched for between the gas, the bound state and a path's own start. A lower path, or another reaction altogether, may exist.", "warnings": "The optimiser's points go through the program's interface for dynamics, which can warn of a trajectory's energy whenever the search jumps to an unrelated structure. A real change of electronic state at a given structure shows against its single point, and is then listed as a doubt.", "states": "All of these are r²SCAN+rVV10's, unless a key names another method. An atom's number is its place in the cell, and a bonded neighbour is any atom within about 1.3 times the sum of the covalent radii, which at a saddle can be a mere contact. Energies count from the surface before the step, with any arriving gas far away. An imaginary wavenumber is from DFT's curvature along a direction that the optimiser's model gave, so its size is a lower limit. A slab's gap and edges are those of the whole thin slab at its k-points, surface states and underside included, so they aren't the material's own. Where a molecule has no bound empty level, its LUMO is a state of its box. The dipole is the whole cell's, and is positive where its positive end is on top. Lists of vibrations hold the other atoms still, and so can give a smaller imaginary one. Positions are those of the molecule and the atoms that hold it, with the vacuum along +z."}, "known_errors": ["This method's transition states missed our check against measurements: r²SCAN+rVV10 put 18 of 19, mostly of small molecules on silicon and metals, lower against the gas than experiments do, and was off by 0.38 eV on average (76% of their mean size, or 3.7 decades in a rate at 250 °C), and rev-vdW-DF2 by 0.30 eV (59%). A second check judged r²SCAN+rVV10's mean errors by pass marks that we fixed beforehand. Its measurements are mostly of small molecules, and its desorptions mostly of weakly bound ones, near 200 K. The 55 free-energy barriers to desorption from metals were 22% off, mostly too high, which passes, but is no better than guessing one value for all (rev-vdW-DF2 was 30% off, mostly too low, and misses). Without Au and Ag r²SCAN+rVV10's error is 32%, which would miss. The 31 on bare oxides and graphite were 18% off, which passes (rev-vdW-DF2 was 29% off, and misses). The 20 prefactors of desorption were 1.5 decades off, mostly too high, which only just passes, but is no better than guessing one value for all. The 16 free-energy barriers to a first reaction on metals were 26% off, mostly too low, which misses (rev-vdW-DF2 was 26% off, mostly too low, and misses). The 14 free-energy barriers to a layer's decomposition on metals were 51% off, mostly too high, which misses, and is no better than guessing one value for all (rev-vdW-DF2 was 50% off, and misses). The worst was four times too high, in a perfect layer that left its fragments no free site, and 3 more layers gave no value. The 10 chances that a precursor reacts at a collision were 4.2 decades off, too high in 8, which misses, and is no better than guessing one value for all (rev-vdW-DF2 was 4.0 decades off, too high in 8, and misses). About half of those references are our estimates from the dose that saturates a face, whereas the calculation is for its best site. The 12 chances that H₂ or CH₄ reacts at a collision with a metal were 1.6 decades off, too high in 12, which passes (rev-vdW-DF2 was 1.0 decades off, too high in 10, and passes). The 43 full layers' densities were 27% off, which misses. On metals the outcome was right for 42 of 43 molecules that react on heating, and 18 of 27 that leave whole, which misses. Another 5 of its slowest cases hadn't ended. No rate was checked for a precursor of Mo, Ru or Hf, on a native oxide, or for any precursor on a layer.", "In r²SCAN+rVV10, 39 bound states moved by 0.02 eV on average (1% of the binding), and by 0.2 eV at most. The tops of 34 fastest reactions moved by 0.11 eV (11% of the barrier): four were lower by 0.1 to 0.5 eV, and three were higher, the worst by 0.8 and 1.2 eV. Once a slower reaction's top fell by 0.5 eV, which made it the fastest. Both searches share their potentials and their rules for sites, so they can miss the same path.", "Outside the rates, energies are electronic ones, extrapolated to no smearing, with no zero-point, thermal or entropy terms and no spin–orbit coupling. They hold for this slab and coverage, and the slab's size wasn't varied for this case.", "The face is one ideal slab, without steps, defects or impurities other than any that its description names, and it carries one such molecule in each cell.", "These are calculated steps on ideal slabs, and no forecast of whether or where a film grows, even where the methods agree. A rule that we built on such steps called 22 of 50 published cases of selective deposition rightly (44%), where always saying “no selectivity” gets 25."], "doubts": ["This is one patch of 1.5 nm² of one glass, whose sites differ from each other and from other patches'. All of its W is W(VI), where a real native oxide has lower oxides and the metal beneath it, which can take or give electrons.", "The fragment is taken as given. By r²SCAN+rVV10 at 250 °C and 10 Pa it forms at 10^2.7 s⁻¹ for each site. That first reaction has doubts of its own.", "Some of these results are doubtful; see the notes after them."], "binding": {"value": {"quantity": "adsorption energy, which is negative where it binds. With its sign turned it's the barrier to desorption, if none lies in the way of adsorption", "eV": {"r²SCAN+rVV10": -0.12, "HSE06-D3(BJ)": -0.03, "optB88-vdW": -0.18, "rev-vdW-DF2": -0.17, "ωB97M-V": -0.02}, "agreement": "The slab's 5 methods with dispersion agree on the sign, and span 0.16 eV, or 133% of r²SCAN+rVV10's value."}, "held_by": "no bond or hydrogen bond, going by distances", "shortest_distances_Å": {"its H to the face's O": 2.71}, "states": {"the surface alone": {"bonded_neighbours_Å": {"O8": "W73 1.81, W69 2.09", "O74": "W29 1.69"}, "bader_charges_e": {"O8": -1.09, "O74": -0.84}, "gap_eV": {"r²SCAN+rVV10": 2.4, "HSE06-D3(BJ)": 3.45}, "band_edges_from_the_vacuum_eV": {"r²SCAN+rVV10": {"highest_filled": -8.36, "lowest_empty": -5.96}, "HSE06-D3(BJ)": {"highest_filled": -9.15, "lowest_empty": -5.7}}, "dipole_e_Å": 0.2}, "the free molecule": {"bonded_neighbours_Å": {"H110": "H111 0.74", "H111": "H110 0.74"}, "bader_charges_e": {"H110": 0.0, "H111": 0.0}, "homo_lumo_gap_eV": {"r²SCAN+rVV10": 10.91, "HSE06-D3(BJ)": 11.49}}, "the bound molecule": {"bonded_neighbours_Å": {"O8": "W73 1.81, W69 2.06", "O74": "W29 1.69", "H110": "H111 0.74", "H111": "H110 0.74"}, "bader_charges_e": {"O8": -1.06, "O74": -0.84, "H110": 0.01, "H111": 0.0, "sum over the atoms from the gas": 0.01}, "gap_eV": {"r²SCAN+rVV10": 2.55, "HSE06-D3(BJ)": 3.57}, "dipole_e_Å": 0.15}}, "vibrations": {"method": "r²SCAN+rVV10, harmonic, with imaginary wavenumbers written as negative", "moving_atoms": "H2", "zero_point_energy_less_the_reactants_eV": 0.05, "wavenumbers_per_cm": [4387, 235, 196, 177, 136, 36]}, "positions_Å": "O8 3.19 -5.81 14.60; W29 1.84 -1.43 15.60; W69 2.26 -4.45 13.36; W73 3.70 -7.54 14.68; O74 2.75 -1.60 17.01; H110 3.21 -4.23 17.42; H111 3.02 -4.93 17.27"}, "notes_on_the_binding": ["HSE06-D3(BJ)'s values are less sure, since the program warned of the surface alone and the bound molecule (dispersion reference change)."], "reactions": [{"sort": "transfer of its hydrogen to the fragment's F", "equation": "MoOF₃* + H₂ → MoHOF₂* + HF", "reacting_bonds": {"where_the_path's_search_began": "at the grafted Mo, with the molecule's hydrogen going straight to the F", "bonds_to_form": ["H111–F109", "Mo105–H110"], "bonds_to_break": ["H110–H111"], "bonds_free_to_break_or_stay": ["Mo105–F109"]}, "outcome": "One saddle was found on the path. The product has a lower form, which a learned potential found and DFT relaxed, and the way to it wasn't calculated.", "values": [{"quantity": "barrier, from the bound molecule to the highest saddle", "eV": {"r²SCAN+rVV10": 1.46, "HSE06-D3(BJ)": 1.44, "optB88-vdW": 1.5, "rev-vdW-DF2": 1.44, "ωB97M-V": 1.6}, "agreement": "The slab's 5 methods with dispersion span 0.16 eV, or 11% of r²SCAN+rVV10's value."}, {"quantity": "energy of the highest saddle, from the reactants apart", "eV": {"r²SCAN+rVV10": 1.34, "HSE06-D3(BJ)": 1.41, "optB88-vdW": 1.31, "rev-vdW-DF2": 1.27, "ωB97M-V": 1.58}, "agreement": "The slab's 5 methods with dispersion agree on the sign, and span 0.31 eV, or 23% of r²SCAN+rVV10's value."}, {"quantity": "reaction energy with all the products on the surface, from the reactants apart", "eV": {"r²SCAN+rVV10": 1.13, "HSE06-D3(BJ)": 1.07, "optB88-vdW": 1.14, "rev-vdW-DF2": 1.1, "ωB97M-V": 1.07}, "agreement": "The slab's 5 methods with dispersion agree on the sign, and span 0.07 eV, or 6% of r²SCAN+rVV10's value."}, {"quantity": "reaction energy with the by-product in the gas, from the reactants apart", "eV": {"r²SCAN+rVV10": 1.63, "HSE06-D3(BJ)": 1.46, "optB88-vdW": 1.63, "rev-vdW-DF2": 1.55, "ωB97M-V": 1.4}, "agreement": "The slab's 5 methods with dispersion agree on the sign, and span 0.23 eV, or 14% of r²SCAN+rVV10's value."}, {"quantity": "the same, with the product in its settled form", "eV": {"r²SCAN+rVV10": 1.34, "HSE06-D3(BJ)": 1.13, "optB88-vdW": 1.32, "rev-vdW-DF2": 1.26, "ωB97M-V": 1.01}, "agreement": "The slab's 5 methods with dispersion agree on the sign, and span 0.33 eV, or 25% of r²SCAN+rVV10's value."}, {"quantity": "desorption energy of the by-product, which includes the surface's relaxation afterwards, with no barrier searched for", "eV": {"r²SCAN+rVV10": 0.5, "HSE06-D3(BJ)": 0.39, "optB88-vdW": 0.49, "rev-vdW-DF2": 0.45, "ωB97M-V": 0.33}, "agreement": "The slab's 5 methods with dispersion agree on the sign, and span 0.17 eV, or 34% of r²SCAN+rVV10's value."}], "notes": ["Where two minima follow each other on the path, the saddle between them wasn't located. They can differ in conformation or in bonding.", "HSE06-D3(BJ)'s values are less sure, since the program warned of the surface before the step, intermediate 1, the saddle, the path's end, the surface after the step and the settled product (dispersion reference change)."], "states": [{"state": "the path's start", "is": "a minimum", "energy_eV": 0.01, "lengths_Å": {"H111–F109": 3.54, "Mo105–H110": 4.39, "H110–H111": 0.74, "Mo105–F109": 2.02}}, {"state": "intermediate 1", "is": "a minimum", "energy_eV": -0.12, "lengths_Å": {"H111–F109": 3.89, "Mo105–H110": 5.56, "H110–H111": 0.74, "Mo105–F109": 2.18}, "bonded_neighbours_Å": {"Mo105": "O106 1.66, O54 1.89, O78 2.01, F107 1.84, F108 1.84, F109 2.18", "F109": "Mo105 2.18", "H110": "H111 0.74", "H111": "H110 0.74"}, "bader_charges_e": {"Mo105": 2.98, "F109": -0.76, "H110": 0.01, "H111": 0.0}, "gap_eV": {"r²SCAN+rVV10": 2.55, "HSE06-D3(BJ)": 3.57}, "dipole_e_Å": 0.15}, {"state": "the saddle", "is": "a saddle", "energy_eV": 1.34, "lengths_Å": {"H111–F109": 1.16, "Mo105–H110": 1.93, "H110–H111": 0.97, "Mo105–F109": 3.56}, "angles_deg": {"H110–H111–F109": 175, "Mo105–F109–H111": 27, "H111–H110–Mo105": 121, "F109–Mo105–H110": 30}, "imaginary_wavenumber_per_cm": 360, "bonded_neighbours_Å": {"Mo105": "O106 1.67, O54 1.88, O78 2.07, F107 1.83, F108 1.85, H110 1.93", "F109": "H111 1.16", "H110": "H111 0.97, Mo105 1.93", "H111": "H110 0.97, F109 1.16"}, "bader_charges_e": {"Mo105": 2.88, "F109": -0.71, "H110": -0.39, "H111": 0.5}, "gap_eV": {"r²SCAN+rVV10": 2.08, "HSE06-D3(BJ)": 3.03}, "dipole_e_Å": 0.06}, {"state": "the path's end", "is": "a minimum", "energy_eV": 1.13, "lengths_Å": {"H111–F109": 0.95, "Mo105–H110": 1.73, "H110–H111": 1.49, "Mo105–F109": 3.43}, "bonded_neighbours_Å": {"Mo105": "O106 1.67, O54 1.96, O78 2.15, H110 1.73, F107 1.85, F108 1.86", "F109": "H111 0.95", "H110": "Mo105 1.73", "H111": "F109 0.95"}, "bader_charges_e": {"Mo105": 2.73, "F109": -0.74, "H110": -0.29, "H111": 0.7}, "gap_eV": {"r²SCAN+rVV10": 2.75, "HSE06-D3(BJ)": 3.7}, "dipole_e_Å": -0.01}, {"state": "the surface after the step", "is": "a minimum", "lengths_Å": {"Mo105–H110": 1.7}, "bonded_neighbours_Å": {"Mo105": "O106 1.67, O54 1.99, O78 2.18, H110 1.70, F107 1.86, F108 1.87", "H110": "Mo105 1.70"}, "bader_charges_e": {"Mo105": 2.69, "H110": -0.22}, "gap_eV": {"r²SCAN+rVV10": 2.44, "HSE06-D3(BJ)": 3.4}, "band_edges_from_the_vacuum_eV": {"r²SCAN+rVV10": {"highest_filled": -8.31, "lowest_empty": -5.87}, "HSE06-D3(BJ)": {"highest_filled": -9.08, "lowest_empty": -5.69}}, "dipole_e_Å": -0.05}, {"state": "the leaving gas", "is": "a molecule of HF", "lengths_Å": {"H111–F109": 0.92}, "bonded_neighbours_Å": {"F109": "H111 0.92", "H111": "F109 0.92"}, "bader_charges_e": {"F109": -0.72, "H111": 0.72}, "homo_lumo_gap_eV": {"r²SCAN+rVV10": 9.74, "HSE06-D3(BJ)": 10.74}}, {"state": "the settled product", "bonded_neighbours_Å": {"Mo105": "O106 1.67, O78 2.07, O54 2.14, H110 1.69, F108 1.83, F107 1.85", "H110": "Mo105 1.69"}, "bader_charges_e": {"Mo105": 2.72, "H110": -0.2}, "gap_eV": {"r²SCAN+rVV10": 2.78, "HSE06-D3(BJ)": 3.76}, "dipole_e_Å": 0.34}], "vibrations_at_its_top": {"method": "r²SCAN+rVV10, harmonic, with imaginary wavenumbers written as negative", "moving_atoms": "H4FO", "zero_point_energy_less_the_reactants_eV": 0.05, "wavenumbers_per_cm": [3567, 2423, 1877, 1471, 1285, 1159, 1067, 978, 956, 689, 601, 487, 350, 263, 220, 171, 86, -265]}, "positions_Å": {"the saddle": "O54 9.18 -4.58 16.23; O78 8.42 -2.14 15.86; Mo105 8.94 -3.24 17.54; O106 10.41 -2.45 17.50; F107 9.02 -4.46 18.90; F108 8.07 -1.98 18.59; F109 6.14 -5.40 17.10; H110 7.05 -3.48 17.21; H111 6.64 -4.36 17.20", "the surface after the step": "O54 9.21 -4.48 16.09; O78 8.45 -2.20 15.87; Mo105 9.02 -3.28 17.67; O106 9.90 -1.88 17.87; F107 9.99 -4.68 18.41; F108 8.26 -3.26 19.37; H110 7.33 -3.17 17.48"}}, {"sort": "transfer of its hydrogen to the fragment's O", "equation": "MoOF₃* + H₂ → MoHF₃(OH)*", "outcome": "DFT joined no sound path from the reactants to the product. Nor did it find a saddle near the proposed top. The product has a lower form, which a learned potential found and DFT relaxed, and the way to it wasn't calculated. The reaction energy is that form's.", "doubts": ["Some of these results are doubtful; see the notes after them."], "values": [{"quantity": "barrier, from the bound molecule to the constrained top", "eV": {"r²SCAN+rVV10": 2.03, "HSE06-D3(BJ)": 2.22, "optB88-vdW": 2.14, "rev-vdW-DF2": 2.08, "ωB97M-V": 2.21}, "agreement": "The slab's 5 methods with dispersion span 0.19 eV, or 9% of r²SCAN+rVV10's value."}, {"quantity": "energy of the constrained top, from the reactants apart", "eV": {"r²SCAN+rVV10": 1.91, "HSE06-D3(BJ)": 2.2, "optB88-vdW": 1.96, "rev-vdW-DF2": 1.91, "ωB97M-V": 2.19}, "agreement": "The slab's 5 methods with dispersion agree on the sign, and span 0.29 eV, or 15% of r²SCAN+rVV10's value."}, {"quantity": "reaction energy with all the products on the surface, from the reactants apart", "eV": {"r²SCAN+rVV10": 0.87, "HSE06-D3(BJ)": 0.96, "optB88-vdW": 0.96, "rev-vdW-DF2": 0.94, "ωB97M-V": 0.84}, "agreement": "The slab's 5 methods with dispersion agree on the sign, and span 0.12 eV, or 14% of r²SCAN+rVV10's value."}], "notes": ["HSE06-D3(BJ)'s values are less sure, since the program warned of the surface before the step, the surface after the step, the constrained top and the settled product (dispersion reference change)."], "states": [{"state": "the constrained top", "lengths_Å": {"H111–O106": 1.3, "Mo105–H110": 1.88, "H110–H111": 0.97}, "bonded_neighbours_Å": {"Mo105": "O106 1.76, O54 2.00, O78 2.13, H111 1.85, H110 1.88, F108 1.85, F107 1.86, F109 1.92", "O106": "Mo105 1.76", "H110": "H111 0.97, Mo105 1.88", "H111": "H110 0.97, Mo105 1.85"}, "bader_charges_e": {"Mo105": 2.93, "O106": -0.78, "H110": -0.19, "H111": 0.34}, "gap_eV": {"r²SCAN+rVV10": 2.57, "HSE06-D3(BJ)": 3.59}, "dipole_e_Å": 0.49}, {"state": "the settled product", "bonded_neighbours_Å": {"Mo105": "H110 1.66, F108 1.84, F107 1.86, F109 1.88, O106 1.89, O54 2.02, O78 2.16", "O106": "H111 0.96, Mo105 1.89", "H110": "Mo105 1.66", "H111": "O106 0.96"}, "bader_charges_e": {"Mo105": 2.83, "O106": -0.99, "H110": -0.15, "H111": 0.6}, "gap_eV": {"r²SCAN+rVV10": 2.55, "HSE06-D3(BJ)": 3.67}, "dipole_e_Å": 0.52}], "notes_on_the_results": {"doubts": ["Its top is no saddle, but a structure on the way that stands in for one, so it's rough."]}}], "rates": {"about": "Rates are by transition-state theory, from each named method's energies on r²SCAN+rVV10's structures, with a value for each temperature. The spread is the range of the methods' logarithms. rev-vdW-DF2 and optB88-vdW are close kin, so their agreement shows little. Gases are ideal, with their translation, rigid rotation, symmetry number and spin. Calculated vibrations are r²SCAN+rVV10's harmonic ones, of the whole molecule and of the surface's light atoms that it engages. A small imaginary one counts as real, and any under 50 cm⁻¹ is raised to that. Estimated vibrations come from a rule of ours, which turns a gas's rigid motions into soft vibrations and is fitted to calculated ones, so their prefactors are only typical ones. On 919 calculated states, most of them outside that fit, it misses the free energy's thermal part by 12% on average (about 13-fold in a rate at 280 °C), and by far more with bulky ligands, so it's shifted to match a like calculated state where there is one. Where H₂ meets a precursor's fragment, the estimate for a top or an added product is instead the median of the like calculated ones, which misses those by 7% on average. Every site is taken to cover 0.2 nm², to match the calculated one, to ignore its neighbours and to trap each molecule that strikes it while it's empty. Desorption follows from that by detailed balance. “At once” marks a constant over kT/h, about 10¹³ s⁻¹, where this theory fails and no spread is given. A reaction's rate is how fast an unreacted site is converted for good, if that were its only reaction. A product can fall back until its by-product leaves, or until a further step uses it up, which is assumed to take a second. Only the time that a site spends unreacted is counted, so a rate can exceed that step's. The rate includes the wait for a molecule, so it can't exceed the collisions, and methods that all reach that limit may still differ on the barrier. Tunnelling, other conformers and a weakly bound molecule's free gliding are left out, so the spread isn't the whole error. These are single steps on an ideal face, and not rates of growth.", "celsius": [150, 250, 350, 450], "gas_pressure_Pa": 10, "log10_collisions_with_a_site_per_second": [5.3, 5.2, 5.2, 5.1], "the_whole_molecule": {"vibrations": "calculated", "entropy_of_adsorption_J_per_mol_K_at_250_C_and_1_bar": -65, "desorption": {"log10_prefactor_per_second_at_250_C": 12.4, "arrhenius_activation_energy_eV_at_250_C": {"r²SCAN+rVV10": 0.02, "rev-vdW-DF2": 0.08, "optB88-vdW": 0.09}, "log10_rate_constant_per_second": {"r²SCAN+rVV10": [12.1, 12.2, 12.2, 12.2], "rev-vdW-DF2": [11.5, 11.7, 11.8, 11.8], "optB88-vdW": [11.3, 11.5, 11.6, 11.7], "HSE06-D3(BJ)": ["at once", 13.0, 12.9, 12.8], "ωB97M-V": ["at once", "at once", 13.0, 12.9], "spread": [null, null, 1.4, 1.2]}}, "log10_share_of_sites_taken_if_it_did_not_react": {"r²SCAN+rVV10": [-6.8, -7.0, -7.0, -7.1], "rev-vdW-DF2": [-6.2, -6.5, -6.6, -6.7], "optB88-vdW": [-6.0, -6.3, -6.5, -6.6], "HSE06-D3(BJ)": [-7.9, -7.8, -7.7, -7.7], "ωB97M-V": [-8.0, -7.9, -7.8, -7.7], "spread": [2.0, 1.6, 1.3, 1.1]}}, "reactions": [{"equation": "MoOF₃* + H₂ → MoHOF₂* + HF", "vibrations": "calculated", "over_its_transition_state_from_the_bound_molecule": {"log10_prefactor_per_second_at_250_C": 10.2, "arrhenius_activation_energy_eV_at_250_C": {"r²SCAN+rVV10": 1.37, "rev-vdW-DF2": 1.35, "optB88-vdW": 1.41, "HSE06-D3(BJ)": 1.36, "ωB97M-V": 1.52}, "log10_rate_constant_per_second": {"r²SCAN+rVV10": [-6.2, -3.0, -0.9, 0.6], "rev-vdW-DF2": [-6.0, -2.9, -0.8, 0.7], "optB88-vdW": [-6.7, -3.4, -1.3, 0.3], "HSE06-D3(BJ)": [-6.0, -2.9, -0.8, 0.7], "ωB97M-V": [-7.9, -4.4, -2.1, -0.4], "spread": [1.9, 1.5, 1.3, 1.1]}}, "log10_reverse_rate_constant_per_second": {"r²SCAN+rVV10": [11.6, 11.8, 11.9, 11.9], "rev-vdW-DF2": [12.1, 12.1, 12.2, 12.2], "optB88-vdW": [12.0, 12.1, 12.1, 12.2], "HSE06-D3(BJ)": [9.9, 10.4, 10.7, 11.0], "ωB97M-V": [7.9, 8.8, 9.4, 9.8], "spread": [4.2, 3.3, 2.8, 2.4]}, "desorption_of_its_by_product": {"log10_prefactor_per_second_at_250_C": 15.1, "arrhenius_activation_energy_eV_at_250_C": {"r²SCAN+rVV10": 0.43, "rev-vdW-DF2": 0.38, "optB88-vdW": 0.42, "HSE06-D3(BJ)": 0.33, "ωB97M-V": 0.27}, "log10_rate_constant_per_second": {"r²SCAN+rVV10": [10.0, 11.0, 11.6, 12.1], "rev-vdW-DF2": [10.6, 11.5, 12.0, 12.4], "optB88-vdW": [10.1, 11.1, 11.7, 12.2], "HSE06-D3(BJ)": [11.2, 12.0, 12.5, 12.8], "ωB97M-V": [11.9, 12.6, 13.0, "at once"], "spread": [1.9, 1.6, 1.4, null]}}, "log10_chance_that_a_colliding_molecule_reacts_before_it_leaves": {"r²SCAN+rVV10": [-19.9, -16.1, -13.6, -11.8], "rev-vdW-DF2": [-18.9, -15.3, -13.0, -11.3], "optB88-vdW": [-19.9, -16.0, -13.5, -11.7], "HSE06-D3(BJ)": [-19.2, -15.9, -13.7, -12.1], "ωB97M-V": [-21.2, -17.6, -15.1, -13.3], "spread": [2.3, 2.3, 2.1, 2.0]}, "log10_rate_per_site_per_second_if_it_were_the_only_reaction": {"r²SCAN+rVV10": [-14.6, -10.8, -8.4, -6.7], "rev-vdW-DF2": [-13.7, -10.1, -7.8, -6.2], "optB88-vdW": [-14.6, -10.8, -8.3, -6.6], "HSE06-D3(BJ)": [-13.9, -10.7, -8.6, -7.0], "ωB97M-V": [-15.9, -12.4, -9.9, -8.2], "spread": [2.2, 2.3, 2.1, 2.0]}}, {"equation": "MoOF₃* + H₂ → MoHF₃(OH)*", "note": "A constrained structure stands in for its transition state, so its rate is rough. By r²SCAN+rVV10 at 150 °C its product mostly falls back, so its rate rests on the assumed further step, and would be higher if that is quicker.", "vibrations": "calculated and estimated", "over_its_transition_state_from_the_bound_molecule": {"log10_prefactor_per_second_at_250_C": 10.0, "log10_rate_constant_per_second": {"r²SCAN+rVV10": [-13.9, -9.3, -6.2, -4.0], "rev-vdW-DF2": [-14.5, -9.8, -6.6, -4.4], "optB88-vdW": [-15.3, -10.4, -7.2, -4.8], "HSE06-D3(BJ)": [-16.2, -11.2, -7.8, -5.4], "ωB97M-V": [-16.1, -11.1, -7.7, -5.3], "spread": [2.3, 1.9, 1.6, 1.4]}}, "log10_rate_per_site_per_second_if_it_were_the_only_reaction": {"r²SCAN+rVV10": [-22.7, -20.4, -18.8, -17.7], "rev-vdW-DF2": [-23.5, -21.0, -19.3, -18.1], "optB88-vdW": [-23.7, -21.2, -19.5, -18.3], "HSE06-D3(BJ)": [-24.3, -21.2, -19.5, -18.3], "ωB97M-V": [-24.1, -20.1, -18.5, -17.4], "spread": [1.6, 1.1, 1.0, 0.9]}}]}, "notes_on_the_results": {"doubts": ["D3's coefficients for W switch near these structures, by a step of about 0.12 eV for each such atom, so HSE06-D3(BJ)'s values are less sure."]}, "run_times": ["r²SCAN+rVV10 relaxation, with the learned potential PET-MAD choosing the steps, 12 runs (109 to 111 atoms): 75 to 651 s each on 16 vCPUs (AMD EPYC, Intel Xeon).", "r²SCAN+rVV10 single point, with a search for lower electronic states, 17 runs (109 to 111 atoms): 145 to 712 s each on 16 vCPUs (AMD EPYC, Intel Xeon).", "r²SCAN+rVV10 relaxation of a molecule in the DFT code, with the learned potential PET-MAD choosing the steps, 2 runs (2 atoms): 11 to 65 s each on 8 vCPUs (AMD EPYC, Intel Xeon).", "r²SCAN+rVV10 single point of a molecule in the DFT code, with a search for lower electronic states, 2 runs (2 atoms): 14 to 23 s each on 8 vCPUs (AMD EPYC, Intel Xeon).", "search for the step's paths with the learned potential PET-MAD and D3(BJ), 2 runs (111 atoms): 2,005 to 3,682 s each on 16 vCPUs (AMD EPYC).", "first guesses at the step's saddles with the learned potential PET-MAD and D3(BJ), 2 runs (111 atoms): 273 to 294 s each on 16 vCPUs (Intel Xeon).", "searches for saddles and their ends with a learned potential, and not DFT, 6 runs (111 atoms): 15 to 72 s each on one shared H100.", "turning groups about their bonds, with no energies, 2 runs: 2 s each on 4 vCPUs (Intel Xeon).", "checks of the proposed structures with the learned potential PET-MAD and D3(BJ), 2 runs (111 atoms): 175 to 249 s each on 8 vCPUs (Intel Xeon).", "r²SCAN+rVV10 search for saddles and their ends in the DFT code, with the learned potential PET-MAD choosing the steps, 2 runs (111 atoms): 2,105 to 9,068 s each on 32 vCPUs (AMD EPYC).", "anneals by molecular dynamics, and relaxations with a learned potential, and not DFT, 2 runs (109 to 111 atoms): 48 to 54 s each on one shared H100.", "rev-vdW-DF2 single point, with a search for lower electronic states, 5 runs (109 to 111 atoms): 67 to 328 s each on 16 vCPUs (AMD EPYC, Intel Xeon).", "optB88-vdW single point, with a search for lower electronic states, 5 runs (109 to 111 atoms): 65 to 241 s each on 16 vCPUs (AMD EPYC, Intel Xeon).", "HSE06-D3(BJ) single point, with a search for lower electronic states, 5 runs (109 to 111 atoms): 413 to 1,632 s each on 16 vCPUs (AMD EPYC, Intel Xeon).", "ωB97M-V single point, with a search for lower electronic states, 5 runs (109 to 111 atoms): 2,000 to 7,257 s each on 16 vCPUs (AMD EPYC, Intel Xeon).", "rev-vdW-DF2 single point of a molecule in the DFT code, with a search for lower electronic states, 2 runs (2 atoms): 11 to 14 s each on 8 vCPUs (AMD EPYC, Intel Xeon).", "optB88-vdW single point of a molecule in the DFT code, with a search for lower electronic states, 2 runs (2 atoms): 9 to 15 s each on 8 vCPUs (AMD EPYC, Intel Xeon).", "HSE06-D3(BJ) single point of a molecule in the DFT code, with a search for lower electronic states, 2 runs (2 atoms): 13 to 15 s each on 8 vCPUs (AMD EPYC, Intel Xeon).", "ωB97M-V single point of a molecule in the DFT code, with a search for lower electronic states, 2 runs (2 atoms): 33 to 42 s each on 8 vCPUs (AMD EPYC, Intel Xeon).", "rev-vdW-DF2 single points on 4 structures in the DFT code, with a search for lower electronic states (111 atoms): 1,173 s on 16 vCPUs (Intel Xeon).", "optB88-vdW single points on 4 structures in the DFT code, with a search for lower electronic states (111 atoms): 555 s on 16 vCPUs (AMD EPYC).", "HSE06-D3(BJ) single points on 4 structures in the DFT code, with a search for lower electronic states (111 atoms): 2,150 s on 16 vCPUs (AMD EPYC).", "ωB97M-V single points on 4 structures in the DFT code, with a search for lower electronic states (111 atoms): 18,152 s on 16 vCPUs (Intel Xeon).", "search for the lowest product with the learned potential PET-MAD and D3(BJ) (111 atoms): 457 s on 16 vCPUs (AMD EPYC).", "r²SCAN+rVV10 search near a path's top in the DFT code, with the learned potential PET-MAD choosing the steps (111 atoms): 905 s on 16 vCPUs (Intel Xeon).", "r²SCAN+rVV10 force constants by finite differences in the DFT code, 7 runs (109 to 111 atoms): 247 to 626 s each on 16 vCPUs (AMD EPYC, Intel Xeon).", "r²SCAN+rVV10 force constants by finite differences in the DFT code, 2 runs (2 atoms): 23 to 57 s each on 8 vCPUs (AMD EPYC)."]}